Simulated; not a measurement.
{"formula": "YCuGeSe3", "space_group": "Cmcm", "property": "Bader charges", "method": {"name": "r²SCAN, with Bader's analysis of the density", "program": "our DFT code", "known_error": "In our tests on over 100 crystals, our DFT code's and VASP's mean charges of an element differed by 0.01 e in the median, and by about 0.3 e at most, in perchlorates, where our DFT code's match a calculation with all the electrons."}, "notes": ["A Bader charge is not an oxidation state: in a salt it's usually smaller, and in an alloy it also counts how the atoms share the space.", "Our own script averages the atoms' charges, and gives any maximum of the density on a bond between two like atoms of a non-metal or metalloid to those atoms.", "The remaining notes are on the crystal's structure and ground state.", "r²SCAN puts Cu's and Ag's filled d levels too high, so such a compound's gap is typically 0.6 to 1.1 eV too narrow, and can close."], "caution": "The crystal's structure or ground state is in some doubt; see the notes after the results.", "structure": {"cell": {"a": 3.896, "b": 13.548, "c": 10.702}, "sites": [["Y", "4a", 0, 0, 0], ["Cu", "4c", 0, 0.4633, 0.25], ["Ge", "4c", 0, 0.8096, 0.25], ["Se", "4c", 0, 0.075, 0.25], ["Se", "8f", 0, 0.3544, 0.0673]], "relaxed_in": "r²SCAN", "starting_structure": "a calculated one from the Open Quantum Materials Database"}, "values": {"mean_charges_e": {"Y": 1.91, "Cu": 0.26, "Ge": 0.73, "Se": -0.97}, "mean_basin_volumes_Å3": {"Y": 14.8, "Cu": 13.2, "Ge": 21.2, "Se": 30.6}}, "ground_state": {"method": "r²SCAN", "program": "our DFT code", "energy_above_hull_meV_per_atom": 146, "magnetic_order": "none"}, "notes_on_the_results": {"notes": ["The remaining notes are on the crystal's structure and ground state.", "The crystal's relaxation moved far from the starting structure."]}, "run_times": {"this_property": ["Our DFT code, r²SCAN single point with Bader charges (12 atoms, 180 k-points): 37 s on 4 vCPUs (AMD EPYC)."]}}